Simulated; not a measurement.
{"formula": "Ba2TiNbS6", "space_group": "R-3m", "property": "band gap", "method": {"name": "HSE06, without phonons or spin–orbit coupling, but for the values that name the coupling", "program": "dft", "known_error": "In our tests on 27 semiconductors to which it gave under 1 eV, HSE06 missed the measured gap by 0.2 eV on average."}, "notes": ["HSE06's band edges were sought on its k-mesh, at points where the ground state's bands lie at or near their edges, and where its own levels pointed to a narrower gap. So a place that symmetry doesn't fix is usually taken from those bands, and is only rough.", "Coordinates of k are in the reciprocal axes of the conventional cell."], "structure": {"cell": {"a": 6.875, "c": 34.123}, "sites": [["Ba", "6c", 0, 0, 0.1226], ["Ba", "6c", 0, 0, 0.2938], ["Ti", "6c", 0, 0, 0.4187], ["Nb", "3a", 0, 0, 0], ["Nb", "3b", 0, 0, 0.5], ["S", "18h", 0.1656, 0.8344, 0.2095], ["S", "18h", 0.1661, 0.8339, 0.6256]], "relaxed_in": "r²SCAN", "starting_structure": "a calculated one from the Alexandria database"}, "values": {"band_gap_eV": 0.51, "gap_type": "indirect", "valence_top_at": "near k = (0.34, 0.31, 0.5)", "conduction_bottom_at": "zone-boundary point k = (0, 0, 1.5)", "least_direct_gap_eV": 0.82, "least_direct_gap_at": "near k = (0.27, 0, 1.19)", "band_gap_with_spin_orbit_eV": 0.48}, "ground_state": {"method": "r²SCAN", "program": "dft", "energy_above_hull_meV_per_atom": 27, "band_gap_eV": 0.23, "magnetic_order": "none"}, "notes_on_the_results": {"notes": ["The gap with spin–orbit coupling is HSE06's, less the 0.03 eV that the coupling takes from the gap in r²SCAN on this structure.", "The remaining notes are on the crystal's structure and ground state.", "Another structure of this formula, one from our own calculations in space group P-3m1, lies 27 meV per atom below the crystal."]}, "run_times": {"this_property": ["HSE06 single point with band energies, 3 runs (20 atoms, 32 k-points): from 37 s (bands at 2 k-points) to 65 s (bands at 11 k-points) on 16 vCPUs, summing to 2.6 min.", "HSE06 single point (20 atoms, 32 k-points): 21 s on 16 vCPUs (AMD EPYC).", "r²SCAN+SOC single point with band energies (20 atoms, 32 k-points, with a search for the band edges over many further k-points): 17 s on 16 vCPUs (AMD EPYC).", "Together these used 51 vCPU-minutes.", "Of these, the runs added for a study of the band edges with spin–orbit coupling (methods run: r²SCAN+SOC) used 4.5 vCPU-minutes.", "A calculation may also rest on runs that weren't added for it."]}}